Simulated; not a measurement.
{"formula": "Sc2RuIn", "space_group": "P4/mmm", "property": "Bader charges", "method": {"name": "r²SCAN, with Bader's analysis of the density", "program": "our DFT code", "known_error": "In our tests on over 100 crystals, our DFT code's and VASP's mean charges of an element differed by 0.01 e in the median, and by about 0.3 e at most, in perchlorates, where our DFT code's match a calculation with all the electrons."}, "notes": ["A Bader charge is not an oxidation state: in a salt it's usually smaller, and in an alloy it also counts how the atoms share the space.", "Our own script averages the atoms' charges, and gives any maximum of the density on a bond between two like atoms of a non-metal or metalloid to those atoms.", "Electrons between the atoms, as in an electride, count as an atom's unless the density has a maximum there."], "values": {"mean_charges_e": {"Sc": 1.47, "Ru": -1.92, "In": -1.01}, "mean_basin_volumes_Å3": {"Sc": 11.3, "Ru": 25.9, "In": 28.7}}, "structure": {"cell": {"a": 3.297, "c": 7.113}, "sites": [["Sc", "2g", 0, 0, 0.2117], ["Ru", "1c", 0.5, 0.5, 0], ["In", "1d", 0.5, 0.5, 0.5]], "relaxed_in": "r²SCAN", "starting_structure": "a measured one from the Crystallography Open Database"}, "ground_state": {"method": "r²SCAN", "program": "our DFT code", "energy_above_hull_meV_per_atom": 0, "magnetic_order": "none"}, "run_times": {"this_property": ["Our DFT code, r²SCAN single point with Bader charges (4 atoms, 2,700 k-points): 20 s on 4 vCPUs (Intel Xeon)."]}}